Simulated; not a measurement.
{"formula": "AgBiSCl2", "space_group": "Cmcm", "property": "dielectric response", "method": {"name": "r²SCAN perturbation theory, at 0 K", "program": "dft", "known_error": "In our tests of r²SCAN on salts of Pb or Bi, without spin–orbit coupling, no electronic permittivity under 10 was compared with a measurement."}, "notes": ["The indices and the reflectance, at normal incidence, hold well below the gap and above the vibrations, and the polarisability is by Clausius and Mossotti's relation. A single permittivity is a mean over directions, and the single index and the reflectance follow from the mean electronic permittivity. The principal indices are listed lowest first, and the birefringence is their spread.", "Tensors have x along a and y in the plane of a and b, and a Born tensor is that of the atom at its site's listed position, with a row for each direction of the field.", "The listed frequencies are harmonic, at Γ and transverse, with each degenerate set given once. Stability away from Γ wasn't calculated.", "The remaining notes are on the crystal's structure and ground state.", "r²SCAN puts Cu's and Ag's filled d levels too high, so such a compound's gap is typically 1 to 2 eV too narrow, and can close.", "With spin–orbit coupling a gap in r²SCAN is usually too narrow, so it needn't be nearer the real one than the gap without."], "caution": "Some of these results are doubtful; see the notes after them.", "structure": {"cell": {"a": 4.022, "b": 13.846, "c": 8.741}, "sites": [["Ag", "4a", 0, 0, 0], ["Bi", "4c", 0, 0.2911, 0.25], ["S", "4c", 0, 0.9186, 0.25], ["Cl", "8f", 0, 0.3427, 0.5614]], "relaxed_in": "r²SCAN", "starting_structure": "a measured one from the Crystallography Open Database"}, "values": {"static_permittivity": null, "electronic_permittivity": 6.29, "ionic_permittivity": null, "refractive_index": 2.51, "principal_refractive_indices": [2.373, 2.518, 2.628], "birefringence": 0.256, "reflectance_below_the_gap": 0.185, "electronic_polarisability_Å3_per_formula_unit": 18.5, "static_permittivity_tensor": null, "electronic_permittivity_tensor": [[6.91, 0, 0], [0, 5.63, 0], [0, 0, 6.34]], "born_charges_e": [{"site": "Ag", "mean": 1.08, "tensor": [[1.07, 0, 0], [0, 1.42, 0.08], [0, -0.17, 0.76]]}, {"site": "Bi", "mean": 4.57, "tensor": [[5.6, 0, 0], [0, 2.83, 0], [0, 0, 5.28]]}, {"site": "S", "mean": -1.7, "tensor": [[-3.22, 0, 0], [0, -1.34, 0], [0, 0, -0.55]]}, {"site": "Cl", "mean": -1.97, "tensor": [[-1.72, 0, 0], [0, -1.45, 0.43], [0, 0.26, -2.75]]}], "infrared_active_frequencies_cm-1": [7, 36, 50, 66, 82, 83, 110, 125, 148, 227, 230, 294, 310], "permittivity_that_each_adds": null, "other_optical_frequencies_cm-1": [32, 34, 67, 81, 104, 123, 141, 142, 147, 159, 209, 221, 283, 286], "highest_polar_longitudinal_frequency_cm-1": 310}, "ground_state": {"method": "r²SCAN", "program": "dft", "energy_above_hull_meV_per_atom": 0, "magnetic_order": "none"}, "notes_on_the_results": {"notes": ["The least direct gap is only 1.32 eV in r²SCAN, whose gaps are usually too narrow, and spin–orbit coupling is left out, so the electronic permittivity and the figures that follow from it may be far off.", "The static permittivity is too unsure to count as a result. A polar vibration, at 7 cm⁻¹, is too near zero to tell whether the crystal would distort, since for such a vibration a real frequency under 20 cm⁻¹ can't be told from an imaginary one. As calculated, the static permittivity would be 33.4 along a, 14.4 along b and 1080 along c, with a mean of 376. The polar vibrations' mean frequency, weighted by what each adds and taken over inverse squares, is only roughly 7 cm⁻¹.", "The lowest optical vibration's kinetic energy is 58% Ag and 32% Bi, and the highest one's 81% S and 17% Ag.", "The structure's symmetry forbids piezoelectricity."]}, "run_times": {"this_property": ["r²SCAN DFPT Γ-point phonons, permittivity and Born charges with their ground state (10 atoms, 120 k-points, further k-points of its own for the field's response): 61 s on 16 vCPUs (AMD EPYC).", "r²SCAN DFPT Γ-point phonons with their ground state (10 atoms, 400 k-points): 73 s on 16 vCPUs (AMD EPYC).", "Together these used 36 vCPU-minutes."]}}